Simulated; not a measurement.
{"formula": "C7NClF4", "space_group": "Pca2_1", "property": "relaxed structure and formation energy", "method": {"name": "r²SCAN+rVV10", "program": "dft", "known_error": "On crystals of molecules or chains in our tests, it missed measured formation enthalpies by 0.07 eV per atom and volumes by 3% on average. Its competing phases and elements may have used any of our builds. Put on one zero, their energies agreed within 0.13 meV per atom in nine of ten, but about one magnetic run in fifty ended in another state."}, "notes": ["A learned potential took the relaxation's first steps, and DFT finished it. No distortion of lower symmetry was looked for, except any that an order of spins or orbitals brings, so the crystal may be unstable against one.", "The hull is built from a list of measured and predicted phases of these elements, in the same method. Most of those were relaxed by a learned potential and then loosely by DFT, which in a few left the potential's cell as it was.", "The cohesive energy is relative to free atoms, and not to free molecules.", "A label such as C1 counts that element's sites, in the structure's order.", "The formation energy is relative to graphite, N₂ molecules, Cl₂ molecules and F₂ molecules.", "Our list of phases has no other structure of this formula, so none was compared.", "In a crystal of molecules, the gap in r²SCAN+rVV10 was typically 35 to 45% narrower than by G₀W₀ in our tests."], "values": {"formation_energy_eV_per_atom": -0.492, "energy_above_hull_meV_per_atom": 326, "cohesive_energy_eV_per_atom": 5.39, "band_gap_eV": 3.61, "gap_is_direct": true, "least_direct_gap_eV": 3.61, "density_g_per_cm3": 2.03, "volume_Å3_per_atom": 13.2, "magnetic_order": "none", "dimensions_of_bonding": 0, "is_polar": true, "nearest_neighbours_Å": {"C–N": 1.16, "C–F": 1.33, "C–C": 1.38, "C–Cl": 1.7}, "neighbours": {"C1": "1 N at 1.16 Å and 1 C at 1.41 Å (N–C–C 179°)", "C2, C4, C5 and C7": "1 F at 1.33 Å and 2 C at 1.38 to 1.40 Å", "C3": "3 C (2 at 1.40 and 1 at 1.41 Å)", "C6": "2 C at 1.39 Å (119° apart) and 1 Cl at 1.70 Å", "N": "1 C at 1.16 Å", "Cl": "1 C at 1.70 Å", "F1, F2, F3 and F4": "1 C at 1.33 Å"}, "lowest_mixture_of_other_formulas": [{"formula": "C", "share_of_atoms": 0.436}, {"formula": "CF4", "space_group": "C2/c", "share_of_atoms": 0.385, "formation_energy_eV_per_atom": -2.036, "structure_is_from": "the Materials Project"}, {"formula": "C2Cl6", "space_group": "Pnma", "share_of_atoms": 0.103, "formation_energy_eV_per_atom": -0.301, "structure_is_from": "the Materials Project"}, {"formula": "N2", "space_group": "P4_2/mnm", "share_of_atoms": 0.077, "formation_energy_eV_per_atom": -0.047, "structure_is_from": "the Materials Project"}], "energy_above_that_mixture_meV_per_atom": 326}, "measured": ["Measured at 180 K: a = 11.785 Å, b = 6.230 Å and c = 10.033 Å (Bond et al., Chemical Communications, 2001; COD 7114978). The relaxed volume is 6.8% smaller. In the measured cell, the relaxed fractional coordinates put every atom within 0.14 Å of its measured place.", "Measured: volume 14.17 Å³/atom (180 K, diffraction)."], "structure": {"cell": {"a": 11.385, "b": 6.121, "c": 9.848}, "sites": [["C", "4a", 0.0032, 0.0057, 0], ["C", "4a", 0.0351, 0.3494, 0.1219], ["C", "4a", 0.0741, 0.1432, 0.0808], ["C", "4a", 0.1031, 0.4783, 0.2062], ["C", "4a", 0.1844, 0.0735, 0.1251], ["C", "4a", 0.2126, 0.4063, 0.2502], ["C", "4a", 0.2524, 0.202, 0.2092], ["N", "4a", 0.0548, 0.11, 0.4359], ["Cl", "4a", 0.2064, 0.5625, 0.8578], ["F", "4a", 0.062, 0.6701, 0.2475], ["F", "4a", 0.0682, 0.5776, 0.5794], ["F", "4a", 0.1461, 0.1243, 0.7544], ["F", "4a", 0.2246, 0.8789, 0.0879]], "relaxed_in": "r²SCAN+rVV10", "before_relaxation": {"source": "a measured one from the Crystallography Open Database", "space_group": "Pca2_1", "cell": {"a": 11.785, "b": 6.23, "c": 10.033}, "sites": [["C", "4a", 0.0077, 0.0093, 0], ["C", "4a", 0.0368, 0.3441, 0.1253], ["C", "4a", 0.0754, 0.1435, 0.083], ["C", "4a", 0.1008, 0.469, 0.2091], ["C", "4a", 0.181, 0.0763, 0.1265], ["C", "4a", 0.2056, 0.3982, 0.2522], ["C", "4a", 0.2456, 0.2009, 0.2101], ["N", "4a", 0.0473, 0.1008, 0.4335], ["Cl", "4a", 0.2165, 0.551, 0.859], ["F", "4a", 0.0602, 0.6569, 0.2505], ["F", "4a", 0.0666, 0.5834, 0.5821], ["F", "4a", 0.1547, 0.1273, 0.7535], ["F", "4a", 0.2218, 0.8853, 0.0862]]}}, "notes_on_the_results": {"notes": ["Its volume ends 7% smaller than in the measured structure from which it began. The calculation leaves out thermal and zero-point expansion.", "The strongest bonds, judged by their lengths, form separate C₇NClF₄ groups, and the shortest contact between those is F–F at 2.68 Å.", "The relaxed crystal is itself among the listed phases, and the Materials Project or the COD lists a sample in its space group.", "No moments survive from a start with parallel spins.", "The band gap is direct, at Γ."]}, "run_times": {"relaxation_and_ground_state": ["The learned potential PET-MAD, first guess at the structure, which DFT may not use (52 atoms): 25 s on 4 vCPUs (Intel Xeon).", "r²SCAN+rVV10 single point (52 atoms, 12 k-points, spin-polarised): 27 s on 16 vCPUs (Intel Xeon).", "r²SCAN+rVV10 relaxation, 2 runs (52 atoms): 32 s (12 k-points, 10 steps) and 33 s (60 k-points, 2 steps) on 16 vCPUs (Intel Xeon).", "r²SCAN+rVV10 single point with band energies, 2 runs (52 atoms, 16 k-points): 7 s (bands at 4 k-points) and 69 s (bands at 54 k-points) on 16 vCPUs.", "Together these used 46 vCPU-minutes."]}}